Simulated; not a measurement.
{"material": "amorphous Si₂₉Ge₈Se₆₃", "family": "selector and phase-change alloys", "design": {"base": "Se", "second": "Ge", "second_percent": 8, "third": "Si", "third_percent": 29, "fourth": null, "fourth_percent": 0}, "nominal_atomic_percent": {"Ge": 8.0, "Se": 63.0, "Si": 29.0}, "method": "One cell of this glass, which learned potentials quenched from the melt and DFT then relaxed. One cell's values scatter about the glass's. The melts were cooled under a load, which was chosen to bring six trial glasses near their measured densities. So fast a quench leaves more disorder than a real glass has, and the composition may really crystallise or unmix. VASP then calculated the cells in r²SCAN+rVV10 at one k-point, without spin. A cell counts as relaxed if no force is over 0.15 eV/Å. A learned potential proposes how the ions follow a strain or a field, and directions in which it slides are pinned. That can leave one cell's modulus a fifth too high. The moduli are Voigt's averages, an upper bound. Neighbours are counted within 0.4 Å of the sum of their covalent radii but not across four-membered rings, and their means are over the atoms. The mean bond length averages each kind of bond's median. The formation energy is from the elements' crystals and molecules, whose runs had their own cutoff and k-meshes, with no correction. The electrons' responses are plain r²SCAN's. The spectrum is of independent electrons on a finer mesh, with the empty bands raised by HSE06's shift. Tauc's line is fitted where α is 100,000 to 400,000 per cm. The index is at 1550 nm, from that spectrum alone. The index leaves out the defects' absorption, below the Tauc gap or under 0.25 eV in r²SCAN. A nearly gapless cell's index can be a fifth from the others'.", "check_against_measurements": {"summary": "Against measurements on chalcogenide films and glasses, this method's mean error, and its root-mean-square error in a change, were: density 3% low and 4% (32 cases, and 1 with no value); Young's modulus 14% low and 20% (32 cases); index 7% high and 11% (18 cases); dielectric constant κ 4% high and 24% (8 cases, and 2 with no value); Tauc gap 22% low and 29% (27 cases). Over amorphous materials of all sorts, they were 1% high and 2% for 50 bond lengths, and 1% high and 13% for 53 coordination numbers. Between like materials the Tauc gap did no better than predicting no change. There were too few cases to judge dielectric constant κ. No formation energy or thermal conductivity was compared.", "properties": {"density": {"bar": "met", "least_change_taken_as_resolved": "10%"}, "Young's modulus": {"bar": "missed, with an error in a change of 20%, against a bar of 13% and 44% for predicting no change", "least_change_taken_as_resolved": "22%"}, "refractive index": {"bar": "missed, with an error in a change of 11%, against a bar of 3.5% and 22% for predicting no change", "least_change_taken_as_resolved": "13%"}, "mean bond length": {"bar": "missed, with an error in a change of 2.7% among films, against a bar of 2% and 22% for predicting no change", "least_change_taken_as_resolved": "4%"}, "mean coordination number": {"bar": "missed, with an error in a change of 13% (15% among films), against a bar of 10% and 69% for predicting no change", "least_change_taken_as_resolved": "17%"}}, "failed": {"Tauc gap, between like materials": "an error in a change of 29%, against a bar of 9% and 24% for predicting no change"}}, "atoms_in_the_cell": {"Ge": 8, "Se": 63, "Si": 29}, "density_g_per_cm3": 3.293, "youngs_modulus_gpa": 11.622, "mean_coordination": 2.7, "mean_bond_length_angstrom": 2.319, "formation_energy_ev_per_atom": -0.354, "bulk_modulus_gpa": 8.729, "shear_modulus_gpa": 4.547, "failures": [], "structure_from_the_learned_potential": {"cubic_cell_side_angstrom": 14.625, "positions_angstrom": {"Ge": [[14.327, 8.685, 8.029], [7.52, 1.249, 5.611], [6.216, 2.975, 4.235], [0.385, 4.108, 7.607], [9.252, 0.623, 8.471], [12.76, 8.297, 9.995], [0.343, 11.287, 6.029], [14.497, 0.03, 1.267]], "Se": [[5.967, 11.054, 13.107], [9.057, 13.333, 12.963], [10.151, 12.137, 9.491], [9.216, 0.438, 1.707], [10.086, 3.388, 3.951], [9.527, 9.582, 12.633], [10.485, 8.338, 9.301], [8.394, 6.098, 5.568], [5.497, 0.343, 6.536], [12.835, 8.834, 2.63], [6.608, 13.358, 10.081], [3.565, 2.364, 9.601], [11.769, 6.252, 5.327], [11.631, 1.341, 8.519], [6.806, 4.473, 2.455], [1.08, 10.29, 0.552], [12.599, 3.142, 11.775], [0.172, 1.6, 9.257], [9.918, 4.703, 9.64], [12.918, 5.104, 8.577], [11.703, 12.68, 1.151], [8.462, 2.59, 7.265], [6.351, 13.144, 3.376], [4.607, 1.73, 3.067], [13.522, 3.155, 5.763], [0.802, 13.11, 11.564], [12.771, 10.41, 11.095], [10.002, 6.354, 2.091], [1.769, 5.177, 4.147], [8.33, 11.235, 1.088], [3.677, 10.86, 10.332], [6.309, 4.251, 10.26], [2.538, 7.994, 12.313], [6.349, 7.512, 12.223], [7.169, 9.906, 9.707], [1.412, 2.055, 12.916], [4.08, 14.228, 11.998], [9.191, 1.605, 11.026], [10.007, 12.588, 4.428], [2.126, 13.871, 0.499], [5.179, 11.139, 6.546], [1.226, 4.903, 10.865], [8.365, 9.829, 5.949], [0.796, 10.684, 8.424], [12.905, 9.477, 6.221], [14.461, 12.761, 2.951], [8.256, 4.411, 13.197], [5.465, 7.975, 4.277], [5.873, 7.446, 7.674], [13.102, 6.874, 11.865], [12.246, 0.891, 3.83], [4.413, 4.874, 13.519], [0.774, 6.808, 0.777], [2.81, 13.449, 4.29], [2.373, 1.985, 6.214], [5.044, 4.328, 5.863], [4.278, 8.224, 0.716], [2.772, 13.518, 8.31], [1.856, 8.869, 3.811], [13.269, 4.483, 2.194], [1.216, 2.004, 2.833], [1.237, 7.031, 7.14], [13.464, 13.185, 6.649]], "Si": [[2.022, 14.473, 12.969], [6.184, 9.13, 6.133], [11.437, 5.104, 3.361], [5.838, 11.346, 10.856], [7.947, 11.913, 8.904], [0.833, 7.137, 4.886], [10.88, 13.993, 2.836], [2.206, 1.082, 8.302], [4.826, 14.517, 4.405], [14.622, 3.726, 3.909], [1.369, 0.589, 4.683], [9.529, 13.106, 0.537], [10.546, 10.196, 10.645], [11.042, 2.766, 10.124], [13.894, 14.128, 4.669], [2.155, 8.387, 14.506], [8.668, 5.14, 3.512], [6.31, 5.233, 12.327], [6.133, 6.307, 5.711], [0.409, 8.684, 2.021], [8.378, 3.774, 11.014], [7.387, 11.819, 6.609], [2.842, 12.971, 10.561], [1.602, 2.671, 10.727], [4.414, 7.167, 13.338], [13.221, 7.82, 4.634], [7.963, 13.488, 4.977], [13.559, 4.963, 10.727], [8.214, 11.261, 13.431]]}}, "structure_relaxed_by_dft": {"cubic_cell_side_angstrom": 14.756, "positions_angstrom": {"Ge": [[14.443, 8.795, 8.164], [7.563, 1.221, 5.705], [6.296, 2.991, 4.375], [0.41, 4.101, 7.682], [9.306, 0.627, 8.579], [12.832, 8.38, 10.064], [0.414, 11.408, 6.185], [14.574, 0.032, 1.337]], "Se": [[6.093, 11.284, 13.183], [9.365, 13.401, 13.067], [10.169, 12.235, 9.522], [9.361, 0.393, 1.707], [10.28, 3.44, 4.18], [9.489, 9.625, 12.583], [10.571, 8.429, 9.298], [8.471, 6.107, 5.728], [5.512, 0.286, 6.59], [13.053, 8.858, 2.731], [6.641, 13.528, 10.131], [3.52, 2.39, 9.706], [11.9, 6.369, 5.465], [11.707, 1.294, 8.579], [6.996, 4.413, 2.589], [1.216, 10.31, 0.696], [12.685, 3.145, 11.803], [0.144, 1.626, 9.298], [10.043, 4.719, 9.621], [13.058, 5.11, 8.623], [11.865, 12.766, 1.254], [8.473, 2.575, 7.38], [6.417, 13.354, 3.367], [4.627, 1.821, 3.205], [13.653, 3.171, 5.868], [0.797, 13.224, 11.618], [12.808, 10.5, 11.167], [10.118, 6.369, 2.24], [1.775, 5.217, 4.33], [8.473, 11.315, 1.011], [3.714, 11.002, 10.465], [6.393, 4.285, 10.113], [2.421, 8.068, 12.453], [6.223, 7.596, 12.046], [7.162, 10.067, 9.714], [1.347, 2.035, 12.998], [4.06, 14.381, 12.116], [9.25, 1.656, 11.082], [10.065, 12.748, 4.497], [2.018, 13.966, 0.453], [5.222, 11.237, 6.509], [1.171, 4.912, 11.019], [8.421, 9.961, 6.034], [0.774, 10.802, 8.602], [13.083, 9.59, 6.318], [14.628, 12.89, 3.018], [8.247, 4.582, 13.093], [5.599, 8.009, 4.295], [5.898, 7.567, 7.714], [13.154, 6.914, 11.906], [12.384, 0.877, 3.902], [4.397, 4.894, 13.345], [0.848, 6.833, 0.883], [2.839, 13.614, 4.255], [2.404, 1.987, 6.29], [5.108, 4.395, 5.962], [4.387, 8.155, 0.592], [2.808, 13.659, 8.404], [1.936, 8.882, 3.956], [13.416, 4.569, 2.335], [1.193, 2.051, 2.896], [1.244, 7.136, 7.322], [13.636, 13.313, 6.719]], "Si": [[1.981, 14.587, 13.054], [6.249, 9.228, 6.142], [11.585, 5.172, 3.524], [5.89, 11.515, 10.933], [7.953, 12.068, 8.929], [0.861, 7.196, 5.065], [11.005, 14.113, 2.904], [2.201, 1.086, 8.378], [4.855, 14.664, 4.437], [0.015, 3.764, 4.024], [1.398, 0.613, 4.733], [9.717, 13.184, 0.542], [10.59, 10.279, 10.659], [11.133, 2.765, 10.149], [14.06, 14.264, 4.735], [2.207, 8.393, 14.687], [8.817, 5.139, 3.686], [6.289, 5.314, 12.161], [6.212, 6.369, 5.794], [0.51, 8.701, 2.152], [8.441, 3.837, 10.951], [7.419, 11.963, 6.633], [2.859, 13.108, 10.657], [1.54, 2.677, 10.82], [4.37, 7.197, 13.286], [13.397, 7.891, 4.769], [8.011, 13.63, 5.015], [13.643, 4.989, 10.787], [8.354, 11.382, 13.486]]}}, "run_times": ["melt and quench on a learned NEP in LAMMPS, and an anneal on PET-MAD-S 1.6, 6 runs (100 atoms): 942 to 972 s each on 4 vCPUs (AMD EPYC).", "r²SCAN+rVV10 relaxation in VASP, 6 runs (100 atoms): 498 to 2,041 s each on 16 vCPUs (AMD EPYC, Intel Xeon).", "r²SCAN response to a field in VASP, 4 runs (100 atoms): 1,126 to 1,558 s each on 16 vCPUs (AMD EPYC, Intel Xeon).", "r²SCAN+rVV10 force constants in VASP, 4 runs (100 atoms): 543 to 1,354 s each on 16 vCPUs (AMD EPYC).", "r²SCAN+rVV10 elastic constants in VASP, 6 runs (100 atoms): 1,027 to 1,638 s each on 16 vCPUs (AMD EPYC, Intel Xeon).", "HSE06 levels in VASP, 4 runs (100 atoms): 160 to 232 s each on 16 vCPUs (AMD EPYC, Intel Xeon).", "r²SCAN optical spectrum in VASP, 4 runs (100 atoms): 464 to 737 s each on 16 vCPUs (AMD EPYC, Intel Xeon)."]}